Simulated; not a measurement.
{"formula": "Sm2BiO2", "space_group": "I4/mmm", "property": "plasma frequency and Fermi velocity", "method": {"name": "r²SCAN", "program": "Our DFT code and BoltzTraP2 26.3.1", "known_error": "In our tests on 28 metals, its plasma frequencies missed the measured ones by 13% in the median and were mostly too high, most of all in the magnets Fe and FeSn, at 1.7 and 2.6 times the measured."}, "notes": ["BoltzTraP2 interpolated the bands from 3159 irreducible k-points. The sums over the Fermi surface are at 300 K, without spin–orbit coupling. The plasma frequency is Drude's, unscreened. All electrons are taken to have one mean free path λ, which isn't calculated. Correlations that make electrons heavier are left out.", "The remaining notes are on the crystal's structure and ground state.", "Sm is calculated as trivalent, with its 4f electrons held in the core, so their moment and levels are left out. Its PAW file is pslibrary's, regenerated with an added f projector that was set by agreement with VASP.", "The ground state's values with spin–orbit coupling are our DFT code's without it, plus the changes that VASP finds in r²SCAN, since our DFT code can't add it with our PAW files that hold 4f electrons in the core."], "structure": {"cell": {"a": 3.95, "c": 13.775}, "sites": [["Sm", "4e", 0, 0, 0.3337], ["Bi", "2a", 0, 0, 0], ["O", "4d", 0, 0.5, 0.25]], "relaxed_in": "r²SCAN", "starting_structure": "a calculated one from the Materials Project"}, "values": {"plasma_frequency_eV": 4.54, "rms_fermi_velocity_1e5_m_per_s": 11.5, "resistivity_times_mean_free_path_1e-16_ohm_m2": 27.5, "lowest_plasma_frequency_eV": 0.23, "highest_plasma_frequency_eV": 5.56, "resistivity_times_mean_free_path_along_best_axis_1e-16_ohm_m2": 18.3, "resistivity_times_mean_free_path_along_worst_axis_1e-16_ohm_m2": null}, "ground_state": {"method": "r²SCAN", "program": "our DFT code", "energy_above_hull_meV_per_atom": 0, "magnetic_order_without_4f_moments": "none"}, "notes_on_the_results": {"notes": ["The plasma frequency is 5.56 eV in the ab plane and 0.23 along c, with a root mean square of 4.54.", "The resistivity times λ is 18.3 × 10⁻¹⁶ Ω m² in the ab plane and 9700 along c, with a harmonic mean of 27.5. A product of over 999 isn't given as a value, since it is only rough, and the k-mesh's noise can make it far too low."]}, "run_times": {"this_property": ["Our DFT code, r²SCAN single point with band energies, 6 runs (5 atoms, 400 k-points): from 9 s (bands at 87 k-points) to 16 s (bands at 320 k-points) on 4 vCPUs (AMD EPYC), summing to 82 s.", "Our DFT code, r²SCAN single point with band energies, 3 runs (5 atoms, 400 k-points): from 8 s (bands at 525 k-points) to 23 s (bands at 3,159 k-points) on 16 vCPUs (AMD EPYC), summing to 42 s.", "BoltzTraP2, band interpolation and Boltzmann transport, 5 runs (5 atoms, 2 bands): from 5 s (87 irreducible k-points) to 1.7 min (3,159 irreducible k-points) on 4 vCPUs (AMD EPYC), summing to 2.3 min.", "Together these used 26 vCPU-minutes."]}}